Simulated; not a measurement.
{"formula": "SrRuO3", "space_group": "R-3c", "property": "optical response and colour of a metal", "method": {"name": "r²SCAN", "program": "dft", "known_error": "In our tests on 21 metals, its reflectance near 633 nm missed the measured one by 4 percentage points in the median, but by 19 to 28 in copper, TiN and AuAl₂, and in an earlier test by 38 in VN."}, "notes": ["The spectrum is that of independent particles, without local fields or spin–orbit coupling. The free electrons' damping isn't calculated, but taken as 0.1 eV. The transitions between bands are smeared by 0.1 eV, and their lifetimes, which would smooth peaks and dips, are left out.", "A reflectance is a flat surface's at normal incidence, and the colour is that of its mirror reflection in daylight. They and ε are means over polarisations. The film is free-standing and has that mean ε, and the sunlight is AM1.5G. The sphere is far smaller than the wavelength, and a value for a range is a mean over photon energy. The dip is the lowest clear local minimum from 390 to 750 nm, and its place is only rough.", "These are the figures of the magnetic order that is given, and can change much with that order. The plasma energy and colour can be far off if the moments are false.", "The lowest plasmon is taken as the first energy at which ε₁ rises through zero with an ε₂ under 2, or under 5 if that zero is sharp. The strongest peak of energy loss can lie far higher.", "The remaining notes are on the crystal's structure and ground state.", "Without a U, r²SCAN can turn an insulating oxide or halide with moments into a metal.", "r²SCAN can give a metal moments that are too large, or that the real one lacks, and can choose the wrong order."], "caution": "The crystal's structure or ground state is in some doubt; see the notes after the results.", "values": {"unscreened_plasma_energy_of_free_electrons_eV": 3.03, "least_unscreened_plasma_energy_over_polarisations_eV": 2.97, "polarisation_of_plasmon_and_onset": "none, as they are those of the mean ε", "lowest_plasmon_eV": 1.21, "interband_onset_eV": null, "width_of_clear_window_above_plasmon_eV": 0.0, "reflectance_percent": {"450 nm": 22, "550 nm": 16, "633 nm": 19, "650 nm": 20}, "permittivity_at_633_nm": {"ε1": 2.6, "ε2": 3.7}, "dip_in_reflectance": {"wavelength_nm": 540, "reflectance_percent": 16}, "interband_ε2": {"0.5 eV": 10, "0.75 eV": 3.1, "1 eV": 1.5, "1.25 eV": 1.8, "1.5 eV": 4.0, "2 eV": 3.4, "3 eV": 5.9, "5 eV": 2.9}, "colour_CIELAB": {"L*": 48, "a*": 8, "b*": -11, "C*": 13}, "sunlight_absorbed_by_an_opaque_piece_percent": 68, "daylight_through_a_10_nm_film_percent": 73, "width_of_hyperbolic_range_eV": 0.0, "absorption_of_a_small_sphere_in_water_um2_per_um3": {"400 to 700 nm": 12, "700 to 1350 nm": 18}, "mean_interband_ε2_from_800_to_2500_nm": 3.1}, "measured": ["Measured on SrRuO3 (Pnma): plasma energy 3.41 eV (film, Drude-Lorentz fit to ellipsometry)."], "structure": {"cell": {"a": 5.598, "c": 13.414}, "sites": [["Sr", "6a", 0, 0, 0.25], ["Ru", "6b", 0, 0, 0], ["O", "18e", 0.447, 0, 0.25]], "relaxed_in": "r²SCAN", "starting_structure": "a calculated one from the Open Quantum Materials Database"}, "ground_state": {"method": "r²SCAN", "program": "dft", "energy_above_hull_meV_per_atom": 0, "magnetic_order": "ferromagnetic"}, "notes_on_the_results": {"notes": ["The free electrons' plasma energy is 3.03 eV (3.1 across c and 3.0 along c). With the transitions between bands, the lowest plasmon lies at 1.21 eV, where the mean ε₁ rises through zero and ε₂, with the free electrons' part, is 2.2. With such a loss a zero counts only if its width is under a fifth of its energy, and this one's width is 0.23 eV, which depends on the assumed damping. By axis, the lowest plasmons are: 1.21 eV across c and 1.22 eV along c.", "Up to 8 eV, the mean ε₂ of the transitions between bands has local peaks of 4.4 at 1.7 eV, 8.1 at 3.2 eV and 5.5 at 5.8 eV. It is already over 1 at 0.3 eV, the lowest energy that is looked at, so no onset is given. It is over 1 at the plasmon, so no clear window, in which it would stay under 1, opens there.", "Between 0.5 and 5 eV, a small sphere of it in water absorbs with its most prominent peak at 1.06 eV, where its cross-section for each volume is 52 μm² per μm³ and ε is −3.4 + 2.1i. The sphere's plasmon needs ε₁ near −3.5 and a small ε₂.", "The remaining notes are on the crystal's structure and ground state.", "The Ru ions lie on a symmetry axis and, by a rough count from the net moment, may have their d level partly filled, and no run started from a Jahn–Teller distortion that alternates from ion to ion. So r²SCAN could have missed a gap that needs such a distortion, or an order of the orbitals or charges.", "The ground state leaves out spin–orbit coupling, which is strong on Ru, and can change or remove the moments, and with them the order and any gap."]}, "run_times": {"this_property": ["r²SCAN single point with independent-particle optics (10 atoms, 9×9×9 k-mesh, 60 empty bands, spin-polarised): 6.5 min on 16 vCPUs (AMD EPYC)."]}}